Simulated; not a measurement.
{"formula": "CsPbCl3", "space_group": "Pnma", "property": "refractive index and optical absorption", "method": {"name": "r²SCAN with spin–orbit coupling, by independent particles, with the shift that would give HSE06's gap without the coupling, and without excitons, local fields or phonons", "program": "dft", "known_error": "In our tests it missed 15 measured gaps of compounds of Tl, Pb or Bi by 0.4 eV on average, mostly too low, and eight refractive indices were 4% too high."}, "notes": ["Each transition is smeared by 0.1 eV, which limits how well an onset is placed.", "If this is a halide perovskite, its gap with the coupling is far too narrow: in our tests by 0.5 eV with germanium, and in static cubic cells by 1.1 to 2.1 with tin and 1.5 with lead.", "The remaining notes are on the crystal's structure and ground state.", "Without spin–orbit coupling, the gap in r²SCAN+rVV10 of a halide of Tl or Pb is typically about 10% too narrow.", "With spin–orbit coupling a gap in r²SCAN+rVV10 is usually too narrow, so it needn't be nearer the real one than the gap without."], "caution": "Some of these results are doubtful; see the notes after them.", "values": {"refractive_index_at_long_wavelengths": 1.96, "electronic_permittivity": 3.82, "refractive_index_at_589_nm": 2.13, "refractive_index_at_589_nm_by_polarisation": {"along a": 2.13, "along b": 2.16, "along c": 2.12}, "birefringence_at_long_wavelengths": 0.03, "birefringence_at_589_nm": 0.047, "abbe_number": null, "onset_of_direct_absorption_at_1_per_μm_eV": 2.1, "onset_above_band_gap_eV": 0.12, "onset_of_direct_absorption_at_10_per_μm_eV": 3.35, "direct_absorption_at_589_nm_per_μm": 1.1, "efficiency_of_an_ideal_solar_cell_0.5_μm_thick_by_direct_absorption_percent": 18.9}, "structure": {"cell": {"a": 8.013, "b": 11.23, "c": 7.682}, "sites": [["Cs", "4c", 0.0592, 0.25, 0.4824], ["Pb", "4a", 0, 0, 0], ["Cl", "4c", 0.4925, 0.25, 0.5655], ["Cl", "8d", 0.2011, 0.5343, 0.6971]], "relaxed_in": "r²SCAN+rVV10", "starting_structure": "a calculated one from the Open Quantum Materials Database"}, "ground_state": {"method": "r²SCAN+rVV10", "program": "dft", "energy_above_hull_meV_per_atom": 10, "magnetic_order": "none"}, "notes_on_the_results": {"notes": ["Every transition is moved up by 0.36 eV, which without the coupling would make the least direct gap 3.13 eV, as in HSE06. The coupling narrows r²SCAN's least direct gap by 1.16 eV, to 1.61 eV, which the shift makes 1.97 eV. It narrows r²SCAN's band gap by 1.16 eV, and the same change turns the 3.13 eV in HSE06 into 1.97 eV.", "The polarisations' onsets lie close together: their spread, from where one reaches 1 per μm to where all do, is 0.01 eV.", "Up to 9 eV, the mean ε₂, smoothed, has a peak of 3.7 at 5.2 eV.", "Light of 589 nm lies above the direct gap, so the index there is the real part of a complex one, which we haven't tested and which can change fast with the wavelength. The mean index rises by 0.0886 from 656 to 486 nm, for an Abbe number of 12.8, which doesn't count, since the crystal absorbs at or near those wavelengths.", "Sunlight (AM1.5G) offers 15.2 mA/cm² above the band gap of 1.97 eV, of which a film 500 nm thick on a mirror, with no reflection at its front, absorbs 12.3. With only the radiative loss of a perfect absorber with that gap, a film's efficiency would be 18.9%.", "Without the coupling, by the same functional and shift, absorption would reach 1 per μm at 3.21 eV, which is 0.08 eV above its band gap of 3.13 eV; the spread between polarisations would be 0.12 eV; the index at 589 nm would be 1.98; the Abbe number would be 14.2; a film's efficiency would be 2.8%."]}, "run_times": {"this_property": ["r²SCAN single point (20 atoms, 18 k-points): 17 s on 4 vCPUs (AMD EPYC).", "r²SCAN single point (20 atoms, 72 k-points): 11 s on 16 vCPUs (AMD EPYC).", "r²SCAN single point with band energies (20 atoms, 18 k-points, bands at 60 k-points): 19 s on 16 vCPUs (AMD EPYC).", "r²SCAN single point with band energies, 3 runs (20 atoms, 18 k-points): from 20 s to 22 s (both of those: bands at 8 k-points) on 4 vCPUs (AMD EPYC), summing to 64 s.", "HSE06 single point with band energies (20 atoms, 18 k-points, bands at 3 k-points): 44 s on 32 vCPUs (AMD EPYC).", "r²SCAN+SOC single point with band energies (20 atoms, 18 k-points, with a search for the band edges over many further k-points): 24 s on 16 vCPUs (AMD EPYC).", "r²SCAN+SOC single point with independent-particle optics (20 atoms, 24 k-points, 648-point k-mesh for the optics, 236 empty bands): 70 min on 32 vCPUs (AMD EPYC).", "r²SCAN single point with independent-particle optics (20 atoms, 24 k-points, 648-point k-mesh for the optics, 118 empty bands): 7.2 min on 16 vCPUs (AMD EPYC).", "r²SCAN single point with independent-particle optics (20 atoms, 24 k-points, 118 empty bands): 11 min on 4 vCPUs (AMD EPYC).", "Together these used 41 vCPU-hours."]}}